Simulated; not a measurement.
{"formula": "Yb6RuO12", "space_group": "R-3", "property": "Bader charges", "method": {"name": "r²SCAN, with Bader's analysis of the density", "program": "our DFT code", "known_error": "In our tests on over 100 crystals, our DFT code's and VASP's mean charges of an element differed by 0.01 e in the median, and by about 0.3 e at most, in perchlorates, where our DFT code's match a calculation with all the electrons."}, "notes": ["Sites are numbered by element in the order of the structure's list, and are given only where an element's atoms differ by 0.05 e or more.", "A Bader charge is not an oxidation state: in a salt it's usually smaller, and in an alloy it also counts how the atoms share the space.", "Our own script averages the atoms' charges, and gives any maximum of the density on a bond between two like atoms of a non-metal or metalloid to those atoms.", "Electrons between the atoms, as in an electride, count as an atom's unless the density has a maximum there.", "The values leave out spin–orbit coupling.", "The remaining notes are on the crystal's structure and ground state.", "r²SCAN binds trivalent Yb too weakly, by about 0.6 eV for each Yb atom beyond its usual error, and divalent YbCl₂ by 0.4, in our tests against measurement. It also puts Yb's filled 4f levels too high, which narrows the gap of a compound of divalent Yb or closes it.", "The magnetic orders were compared without spin–orbit coupling, which is strong on Ru, and can change which is lowest.", "r²SCAN can give a metal moments that are too large, or that the real one lacks, and can choose the wrong order."], "caution": "The crystal's structure or ground state is in some doubt; see the notes after the results.", "structure": {"cell": {"a": 9.562, "c": 9.107}, "sites": [["Yb", "18f", 0.0466, 0.2579, 0.6495], ["Ru", "3a", 0, 0, 0], ["O", "18f", 0.0337, 0.2229, 0.4003], ["O", "18f", 0.042, 0.1942, 0.8897]], "relaxed_in": "r²SCAN", "starting_structure": "a guess, made by putting other elements into another crystal's structure, and relaxing or resizing it with learned potentials"}, "values": {"mean_charges_e": {"Yb": 2.18, "Ru": 2.15, "O": -1.27}, "charges_of_unlike_sites_e": {"O1": -1.33, "O2": -1.21}, "mean_basin_volumes_Å3": {"Yb": 11.9, "Ru": 10.2, "O": 13.2}}, "ground_state": {"method": "r²SCAN", "program": "our DFT code", "energy_above_hull_meV_per_atom": 0, "magnetic_order": "ferromagnetic", "kind_of_order_is_decided_in_this_method": false}, "notes_on_the_results": {"notes": ["The remaining notes are on the crystal's structure and ground state.", "The magnetic order is undecided, since the lowest states are too close to rank with confidence.", "The ground state's Fermi level lies about 0.2 eV below a gap of about 0.4 eV, with 1 hole between them for every 19 atoms.", "With an open 4f shell on Yb, the crystal may really have a gap: in our tests r²SCAN left none in NaYbS₂, to which HSE06 gave 2.2 eV."]}, "run_times": {"this_property": ["Our DFT code, r²SCAN single point with Bader charges (19 atoms, 432 k-points, spin-polarised): 2.1 min on 16 vCPUs (Intel Xeon)."]}}